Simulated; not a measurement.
{"formula": "Ce2OCl3", "space_group": "C2/m", "property": "orbital make-up of the electronic states", "method": {"name": "r²SCAN+U (U = 1 eV on Ce), with Löwdin's projections of the states", "program": "dft", "known_error": "We haven't tested it with a U on an f shell, and without a U another choice of orbitals often changes a share by 10 to 60% of itself, and typically moves a centre by 0.1 eV, or by 0.3 for an early metal's d and 0.7 for a metal's p."}, "notes": ["The DFT code projects the states on free atoms' orbitals, made orthogonal by Löwdin's method, and our own script averages over energy, so counts and shares are approximate.", "A shell's centre is the mean energy of the middle 80% of its filled states, over all its element's atoms, and its marks are the means around their 10% and 90% points. Its count includes its share of the bonds, so a formally empty shell has one too.", "What a shell has below the lowest energy that is counted, as in the 2s bands of N, O and F, is left out, so its count can be short.", "Energies are from the valence-band top, and states are counted down to −12 eV. A shell may have gaps between its marks, so its centre is a mean and needn't be a level. Weight in a distant band can pull a mark far out, and the centre too.", "The U lowers the filled states of the shell that it acts on and raises the empty ones, so these figures depend on its size.", "The shares of the highest filled and the lowest empty state are means over any states that are degenerate with them. Those within 0.3 eV can differ, since a flatter band nearby can outweigh that state.", "The rest of the states lies in shells that aren't named, such as most elements' outer s, or in no orbital, as between the atoms. Most metals' empty p shells aren't projected on, so their neighbours' counts and shares take in part of that weight.", "The d shell of Ce is wide enough to take in part of the neighbours' states, so its weight in the filled states can be too high.", "These states are calculated without spin–orbit coupling, which would split Ce 4f.", "The remaining notes are on the crystal's structure and ground state.", "In our tests on UO₂, CeO₂ and CeF₃, the gap in r²SCAN+U was about 1 to 3 eV too narrow (against the measured gaps in Chen and Kaltsoyannis, J. Phys. Chem. C 126, 11426, 2022; Lukens et al., Chemical Science, 2023; and Itoh et al., Journal of Luminescence, 2009).", "r²SCAN+U can choose the wrong magnetic order, or give one to a crystal that really has none."], "caution": "The crystal's structure or ground state is in some doubt; see the notes after the results.", "values": {"filled_shells": {"Ce 5d": {"electrons_per_atom": 1.4, "centre_eV": -4.57, "lower_mark_eV": -6.3, "upper_mark_eV": -0.1}, "Ce 4f": {"electrons_per_atom": 1.2, "centre_eV": -1.2, "lower_mark_eV": -3.5, "upper_mark_eV": -0.7}, "O 2p": {"electrons_per_atom": 4.7, "centre_eV": -5.09, "lower_mark_eV": -6.0, "upper_mark_eV": -4.5}, "Cl 3p": {"electrons_per_atom": 5.4, "centre_eV": -5.24, "lower_mark_eV": -6.3, "upper_mark_eV": -4.4}}, "shares_within_0.3_eV_of_the_valence_band_top_percent": {"Ce 5d": 61, "Ce 4f": 19, "Cl 3p": 6, "O 2p": 3, "the rest": 11}, "shares_within_0.3_eV_of_the_conduction_band_bottom_percent": {"Ce 4f": 93, "Ce 5d": 5, "Cl 3p": 1, "the rest": 1}, "shares_of_the_highest_filled_state_percent": {"Ce 5d": 63, "Ce 4f": 23, "O 2p": 5, "Cl 3p": 3, "the rest": 6}, "shares_of_the_lowest_empty_state_percent": {"Ce 4f": 94, "Ce 5d": 5, "Cl 3p": 1, "the rest": 1}}, "structure": {"cell": {"a": 15.81, "b": 4.109, "c": 10.516, "beta": 117.33}, "sites": [["Ce", "4i", 0.0901, 0, 0.4487], ["Ce", "4i", 0.3678, 0, 0.2093], ["O", "4i", 0.0796, 0, 0.6666], ["Cl", "4i", 0.1622, 0, 0.0107], ["Cl", "4i", 0.2675, 0, 0.3823], ["Cl", "4i", 0.4472, 0, 0.7692]], "relaxed_in": "r²SCAN+U (U = 1 eV on Ce)", "starting_structure": "a calculated one from the Alexandria database"}, "ground_state": {"method": "r²SCAN+U", "program": "dft", "energy_above_hull_meV_per_atom": 2, "magnetic_order": "antiferromagnetic"}, "notes_on_the_results": {"notes": ["The remaining notes are on the crystal's structure and ground state.", "The electrons with a U may settle in several states, and this is the lowest that a search found in this cell."]}, "run_times": {"this_property": ["r²SCAN+U single point with density of states (12 atoms, 8×8×8 k-mesh, 15×15×15 k-mesh for the density of states, spin-polarised): 9.7 min on 16 vCPUs (AMD EPYC)."]}}